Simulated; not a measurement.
{"formula": "Y2CoAl4Ge2", "space_group": "I4/mmm", "property": "electron–phonon coupling and superconductivity", "method": {"name": "Harmonic phonons and their coupling to the electrons by linear response in r²SCAN, without spin–orbit coupling, and then the isotropic Eliashberg equations, with an assumed μ* of 0.13, the conventional value (arXiv:cond-mat/9604124), which we take at the phonons' root mean square energy", "program": "dft", "known_error": "In our tests on 39 superconductors it gave 0.3 to 5.5 times the measured transition temperature, and typically 1.3 times, on 20 its λ was typically 1.5 times the value inferred from experiment, and a few metals that hardly superconduct, or don't, got transitions of up to 12 K."}, "notes": ["The mesh of phonons stands for a supercell 12 Å wide. The electrons' smearing of 0.4 eV, with which the phonons were calculated, can hide a weak charge-density wave. For the sums over the Fermi surface, the phonons and their coupling were interpolated onto a much denser mesh.", "A transition temperature of zero means that none was found down to 0.1 K."], "caution": "Some of these results are doubtful; see the notes after them.", "values": {"electron_phonon_coupling_lambda": 0.16, "lambda_by_the_element_that_moves": {"Y": 0.05, "Co": 0.01, "Al": 0.04, "Ge": 0.05}, "three_lowest_branches_share_of_lambda_percent": 19, "most_strongly_coupled_share_of_the_zone_that_gives_half_of_lambda_percent": 37, "superconducting_temperature_K": 0.0, "superconducting_temperature_at_other_mu_star_K": {"0.10": 0, "0.16": 0}, "superconducting_temperature_anisotropic_K": 0.0, "sommerfeld_coefficient_with_phonon_enhancement_mJ_per_K2_per_mol_of_formula_units": 4.8, "states_of_both_spins_at_fermi_level_per_eV_per_atom": 0.2, "plasma_energy_eV": 3.0, "root_mean_square_fermi_speed_1e6_m_per_s": 0.57, "coupling_weighted_logarithmic_mean_phonon_energy_meV": 20, "coupling_weighted_root_mean_square_phonon_energy_meV": 23, "lambda_times_mean_square_phonon_energy_meV2": 84, "phonon_energy_below_which_half_of_lambda_lies_meV": 20, "highest_phonon_energy_meV": 52}, "structure": {"cell": {"a": 4.114, "c": 19.446}, "sites": [["Y", "4e", 0, 0, 0.1841], ["Co", "2a", 0, 0, 0], ["Al", "8g", 0, 0.5, 0.0653], ["Ge", "4e", 0, 0, 0.3374]], "relaxed_in": "r²SCAN", "starting_structure": "a calculated one, made by putting other elements into a structure from the Materials Project or the Crystallography Open Database and relaxing it with the learned potential PET-OMat"}, "ground_state": {"method": "r²SCAN", "program": "dft", "energy_above_hull_meV_per_atom": 0, "magnetic_order": "none"}, "notes_on_the_results": {"notes": ["With an eighth of the points on the mesh for the Fermi surface, λ comes out within 1%. The full mesh's density of states is within 3% of the converged one. The phonons' own mesh wasn't refined. The phonons were calculated directly at none of the wavevectors that would double the primitive cell, so an instability there could be missed."]}, "run_times": {"this_property": ["r²SCAN single point, 2 runs (9 atoms): 6 s (64 k-points) and 15 s (576 k-points) on 4 vCPUs (Intel Xeon).", "r²SCAN relaxation (9 atoms, 243 k-points, 4 steps): 21 s on 4 vCPUs (Intel Xeon).", "r²SCAN DFPT electron–phonon coupling with its ground state, Boltzmann resistivity and Eliashberg equations (9 atoms, 243 k-points, 9-point q-mesh, 4,608-point fine k- and q-mesh): 22 min on 60 vCPUs (Intel Xeon).", "Together these used 22 vCPU-hours."]}}